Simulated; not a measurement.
{"formula": "ZrTe2I2", "space_group": "C2/m", "property": "Bader charges", "method": {"name": "r²SCAN+rVV10, with Bader's analysis of the density", "program": "our DFT code", "known_error": "In our tests on over 100 crystals, our DFT code's and VASP's mean charges of an element differed by 0.01 e in the median, and by about 0.3 e at most, in perchlorates, where our DFT code's match a calculation with all the electrons."}, "notes": ["A Bader charge is not an oxidation state: in a salt it's usually smaller, and in an alloy it also counts how the atoms share the space.", "Our own script averages the atoms' charges, and gives any maximum of the density on a bond between two like atoms of a non-metal or metalloid to those atoms.", "The values leave out spin–orbit coupling.", "The remaining notes are on the crystal's structure and ground state.", "With spin–orbit coupling a gap in r²SCAN+rVV10 is usually too narrow, so it needn't be nearer the real one than the gap without."], "caution": "The crystal's structure or ground state is in some doubt; see the notes after the results.", "structure": {"cell": {"a": 7.38, "b": 13.452, "c": 7.662, "beta": 112.69}, "sites": [["Zr", "4g", 0, 0.1378, 0], ["Te", "4i", 0.1314, 0, 0.3366], ["Te", "4i", 0.34, 0, 0.115], ["I", "8j", 0.2266, 0.2124, 0.7587]], "relaxed_in": "r²SCAN+rVV10", "starting_structure": "a calculated one, made by putting other elements into a structure from the Materials Project or the Crystallography Open Database and relaxing it with the learned potential PET-OMat"}, "values": {"mean_charges_e": {"Zr": 1.81, "Te": -0.36, "I": -0.55}, "mean_basin_volumes_Å3": {"Zr": 14.7, "Te": 38.3, "I": 41.7}}, "ground_state": {"method": "r²SCAN+rVV10", "program": "our DFT code", "energy_above_hull_meV_per_atom": 13, "magnetic_order": "none"}, "notes_on_the_results": {"notes": ["The remaining notes are on the crystal's structure and ground state.", "At its size, the gap in r²SCAN+rVV10 is typically 20 to 40% too narrow, by our tests, and can be under half the real one."]}, "run_times": {"this_property": ["Our DFT code, r²SCAN+rVV10 single point with Bader charges (10 atoms, 5×5×5 k-mesh): 20 s on 16 vCPUs (Intel Xeon)."]}}